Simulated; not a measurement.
{"formula": "C16H11NO2", "space_group": "P-1", "property": "electric field gradients and quadrupole couplings", "method": {"name": "r²SCAN+rVV10", "program": "dft", "known_error": "In our tests on 74 crystals, 83 quadrupole couplings of various elements lay typically 10% from the measured ones, and within 25% four times in five, though small ones can be far off."}, "notes": ["The gradients are for atoms at rest. Vzz is the tensor's principal value of largest size. A coupling is the size of eQVzz/h, for the isotope's tabulated quadrupole moment Q (Stone, IAEA, INDC(NDS)-0833, 2021). A site's number counts its element's sites in the structure's order.", "Our tests had no ²H, and no ¹⁴N in a molecule. Where water or a CH₃, NH₃ or NH₄ group turns, a measured coupling is an average, and can be far smaller."], "caution": "The crystal's structure or ground state is in some doubt; see the notes after the results.", "structure": {"cell": {"a": 6.044, "b": 7.159, "c": 13.778, "alpha": 78.16, "beta": 78.51, "gamma": 76.49}, "sites": [["C", "2i", 0.0139, 0.1997, 0.3147], ["C", "2i", 0.0631, 0.7307, 0.5088], ["C", "2i", 0.0376, 0.3129, 0.8553], ["C", "2i", 0.0683, 0.7922, 0.7729], ["C", "2i", 0.1497, 0.1959, 0.5152], ["C", "2i", 0.1352, 0.7275, 0.6032], ["C", "2i", 0.1357, 0.26, 0.7631], ["C", "2i", 0.2053, 0.2019, 0.6104], ["C", "2i", 0.1901, 0.2834, 0.9234], ["C", "2i", 0.2997, 0.7128, 0.7815], ["C", "2i", 0.3668, 0.6468, 0.6132], ["C", "2i", 0.3697, 0.1811, 0.7364], ["C", "2i", 0.3825, 0.7142, 0.8741], ["C", "2i", 0.4255, 0.2059, 0.8987], ["C", "2i", 0.4488, 0.6383, 0.7008], ["C", "2i", 0.4804, 0.8457, 0.1948], ["H", "2i", 0.0469, 0.1534, 0.1633], ["H", "2i", 0.1427, 0.6194, 0.1281], ["H", "2i", 0.1931, 0.1358, 0.3205], ["H", "2i", 0.1282, 0.3257, 0.9967], ["H", "2i", 0.1965, 0.6685, 0.4523], ["H", "2i", 0.2911, 0.1264, 0.4642], ["H", "2i", 0.2485, 0.7795, 0.9324], ["H", "2i", 0.2979, 0.9007, 0.2147], ["H", "2i", 0.3724, 0.4244, 0.2919], ["H", "2i", 0.4648, 0.8109, 0.0456], ["H", "2i", 0.4824, 0.5938, 0.5494], ["O", "2i", 0.0306, 0.2747, 0.682], ["O", "2i", 0.4193, 0.3461, 0.1112], ["N", "2i", 0.4077, 0.1454, 0.6389]], "relaxed_in": "r²SCAN+rVV10", "starting_structure": "a measured one from the Crystallography Open Database"}, "values": {"sites": {"C1": {"Vzz_1e21_V_per_m2": 2.86, "asymmetry": 0.12}, "C2": {"Vzz_1e21_V_per_m2": 3.23, "asymmetry": 0.3}, "C3": {"Vzz_1e21_V_per_m2": 2.46, "asymmetry": 0.34}, "C4": {"Vzz_1e21_V_per_m2": 3.36, "asymmetry": 0.13}, "C5": {"Vzz_1e21_V_per_m2": 2.38, "asymmetry": 0.74}, "C6": {"Vzz_1e21_V_per_m2": 3.15, "asymmetry": 0.22}, "C7": {"Vzz_1e21_V_per_m2": -3.7, "asymmetry": 0.62}, "C8": {"Vzz_1e21_V_per_m2": -3.47, "asymmetry": 0.42}, "C9": {"Vzz_1e21_V_per_m2": 2.79, "asymmetry": 0.06}, "C10": {"Vzz_1e21_V_per_m2": 2.54, "asymmetry": 0.24}, "C11": {"Vzz_1e21_V_per_m2": 2.9, "asymmetry": 0.22}, "C12": {"Vzz_1e21_V_per_m2": -2.29, "asymmetry": 0.49}, "C13": {"Vzz_1e21_V_per_m2": 4.94, "asymmetry": 0.13}, "C14": {"Vzz_1e21_V_per_m2": 2.81, "asymmetry": 0.03}, "C15": {"Vzz_1e21_V_per_m2": 3.45, "asymmetry": 0.07}, "C16": {"Vzz_1e21_V_per_m2": 2.51, "asymmetry": 0.25}, "H1": {"Vzz_1e21_V_per_m2": 2.84, "asymmetry": 0.07, "isotope": "2H", "quadrupole_coupling_size_MHz": 0.196, "highest_NQR_line_MHz": 0.15}, "H2": {"Vzz_1e21_V_per_m2": 2.79, "asymmetry": 0.07, "isotope": "2H", "quadrupole_coupling_size_MHz": 0.193, "highest_NQR_line_MHz": 0.148}, "H3": {"Vzz_1e21_V_per_m2": 2.82, "asymmetry": 0.07, "isotope": "2H", "quadrupole_coupling_size_MHz": 0.195, "highest_NQR_line_MHz": 0.15}, "H4": {"Vzz_1e21_V_per_m2": 2.89, "asymmetry": 0.05, "isotope": "2H", "quadrupole_coupling_size_MHz": 0.2, "highest_NQR_line_MHz": 0.152}, "H5": {"Vzz_1e21_V_per_m2": 2.81, "asymmetry": 0.08, "isotope": "2H", "quadrupole_coupling_size_MHz": 0.194, "highest_NQR_line_MHz": 0.149}, "H6": {"Vzz_1e21_V_per_m2": 2.75, "asymmetry": 0.08, "isotope": "2H", "quadrupole_coupling_size_MHz": 0.19, "highest_NQR_line_MHz": 0.146}, "H7": {"Vzz_1e21_V_per_m2": 2.4, "asymmetry": 0.06, "isotope": "2H", "quadrupole_coupling_size_MHz": 0.166, "highest_NQR_line_MHz": 0.127}, "H8": {"Vzz_1e21_V_per_m2": 2.94, "asymmetry": 0.06, "isotope": "2H", "quadrupole_coupling_size_MHz": 0.203, "highest_NQR_line_MHz": 0.155}, "H9": {"Vzz_1e21_V_per_m2": 2.84, "asymmetry": 0.04, "isotope": "2H", "quadrupole_coupling_size_MHz": 0.196, "highest_NQR_line_MHz": 0.149}, "H10": {"Vzz_1e21_V_per_m2": 2.94, "asymmetry": 0.05, "isotope": "2H", "quadrupole_coupling_size_MHz": 0.203, "highest_NQR_line_MHz": 0.155}, "H11": {"Vzz_1e21_V_per_m2": 2.91, "asymmetry": 0.07, "isotope": "2H", "quadrupole_coupling_size_MHz": 0.201, "highest_NQR_line_MHz": 0.154}, "O1": {"Vzz_1e21_V_per_m2": 14.0, "asymmetry": 0.33, "isotope": "17O", "quadrupole_coupling_size_MHz": 8.67, "highest_NQR_line_MHz": 2.55}, "O2": {"Vzz_1e21_V_per_m2": -17.8, "asymmetry": 0.33, "isotope": "17O", "quadrupole_coupling_size_MHz": 11.0, "highest_NQR_line_MHz": 3.25}, "N": {"Vzz_1e21_V_per_m2": -7.59, "asymmetry": 0.06, "Vzz_axis": "at 51° to its shortest bond (to C)", "isotope": "14N", "quadrupole_coupling_size_MHz": 3.75, "highest_NQR_line_MHz": 2.87}}}, "ground_state": {"method": "r²SCAN+rVV10", "program": "dft", "energy_above_hull_meV_per_atom": 232, "magnetic_order": "none"}, "notes_on_the_results": {"notes": ["By Löwdin's projections, N's p orbital along the axis of Vzz holds 1.58 electrons, and the two across it 1.17 each on average. These counts move charge from anions to cations, so they compare only between sites with like neighbours, and to about 0.03 electron. In our tests such counts followed large changes of a gradient, but not always those of about 10%.", "The remaining notes are on the crystal's structure and ground state.", "Its volume ends 9% smaller and its cell's a ends 7% shorter than in the measured structure from which it began. The calculation leaves out thermal and zero-point expansion.", "In our tests on crystals of molecules, so narrow a gap in r²SCAN+rVV10 was typically 25 to 40% narrower than HSE06's, which may itself be too narrow."]}, "run_times": {"this_property": ["r²SCAN+rVV10 single point with electric field gradients (60 atoms, 84 k-points): 22 s on 16 vCPUs (Intel Xeon).", "r²SCAN+rVV10 single point (60 atoms, 84 k-points): 65 s on 16 vCPUs (Intel Xeon).", "Together these used 23 vCPU-minutes."]}}